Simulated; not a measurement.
{"material": "amorphous Co₅₉B₂₉Ga₇C₅", "nominal_atomic_percent": {"B": 29.0, "C": 5.0, "Co": 59.0, "Ga": 7.0}, "how_its_cells_were_made": "The learned potential PET-OMat-S 1.0 cooled 4 melts of about 100 atoms (starting temperature 2500 to 2600 K) at 68 to 71 K/ps, with its pressure corrected to DFT's, to 45% of their starting temperature, and then to 300 K in a few ps. VASP, in r²SCAN at one k-point, with collinear spin from a ferromagnetic start, then relaxed each glass's atoms and volume at 0 K. So fast a quench leaves more disorder than a real glass has, and the composition may really crystallise or unmix.", "cell": "Number 4 of 4. One cell's values scatter about the glass's.", "atoms_in_the_cell": {"B": 29, "C": 5, "Co": 60, "Ga": 7}, "structure": {"method": "A learned potential's quench, relaxed in r²SCAN by VASP.", "cubic_cell_side_angstrom": 9.74, "positions_angstrom": {"B": [[8.52, 5.31, 7.92], [6.74, 9.07, 3.15], [3.64, 7.9, 5.49], [9.35, 9.33, 8.63], [4.71, 3.75, 7.68], [7.87, 6.08, 6.42], [1.49, 3.68, 2.46], [6.05, 3.5, 6.35], [3.05, 1.87, 5.53], [9.72, 7.82, 9.33], [7.09, 3.24, 4.85], [4.37, 8.31, 1.63], [6.29, 0.05, 4.65], [2.49, 1.79, 7.27], [0.51, 3.75, 5.71], [8.09, 7.95, 2.97], [2.08, 1.61, 0.47], [9.03, 2.23, 7.56], [7.22, 9.12, 6.14], [0.73, 6.73, 3.11], [5.35, 2.39, 2.71], [9.11, 5.26, 1.04], [9.19, 1.98, 0.93], [8.21, 4.43, 4.1], [4.61, 4.32, 2.51], [1.84, 4.96, 5.34], [7.45, 4.46, 1.21], [6.11, 5.62, 1.78], [2.01, 4.79, 9.25]], "C": [[8.98, 1.16, 3.4], [1.67, 9.56, 2.43], [6.71, 0.37, 0.34], [3.54, 7.03, 4.16], [4.62, 9.57, 7.83]], "Co": [[1.74, 6.94, 4.89], [2.96, 2.95, 8.76], [3.34, 2.41, 2.65], [0.81, 1.62, 2.41], [6.83, 1.57, 5.97], [4.64, 1.21, 4.38], [5.12, 6.02, 3.66], [7.66, 8.5, 9.63], [5.08, 9.14, 9.66], [9.37, 7.29, 1.4], [6.42, 7.36, 7.07], [8.28, 9.54, 4.45], [2.55, 7.75, 2.58], [1.34, 8.54, 7.94], [1.34, 5.52, 1.56], [3.83, 5.26, 8.57], [8.28, 1.1, 9.24], [5.12, 9.18, 6.05], [8.25, 0.18, 1.91], [3.88, 7.8, 7.61], [0.81, 9.49, 0.66], [6.52, 0.06, 7.9], [8.48, 3.71, 9.28], [8.81, 0.35, 6.93], [0.34, 8.65, 3.19], [6.52, 3.96, 2.91], [4.09, 6.19, 1.44], [9.02, 3.63, 2.18], [0.11, 5.61, 6.39], [0.3, 5.88, 9.05], [4.67, 8.55, 3.64], [2.36, 0.52, 4.05], [2.86, 5.2, 3.43], [6.27, 7.63, 1.82], [4.67, 3.56, 4.64], [2.85, 9.68, 6.34], [5.61, 4.29, 0.3], [0.94, 1.78, 6.11], [0.39, 4.96, 3.92], [8.75, 7.57, 7.54], [6.67, 5.19, 5.19], [8.93, 7.0, 4.72], [0.76, 3.72, 7.78], [4.57, 1.76, 7.04], [3.05, 0.41, 8.79], [1.93, 3.06, 4.35], [6.66, 7.61, 4.7], [7.01, 2.31, 1.14], [0.88, 1.39, 8.54], [7.93, 5.91, 2.74], [0.98, 3.26, 0.49], [8.24, 3.75, 6.57], [5.62, 0.45, 1.96], [9.06, 2.63, 4.46], [6.44, 4.98, 7.75], [3.23, 4.08, 1.07], [2.94, 3.73, 6.49], [7.62, 6.07, 9.72], [3.19, 0.2, 1.55], [7.03, 1.64, 3.54]], "Ga": [[2.62, 7.62, 0.06], [4.57, 1.98, 0.44], [6.64, 2.52, 8.3], [5.46, 6.83, 9.26], [0.62, 9.0, 5.58], [2.09, 6.25, 7.35], [4.56, 5.76, 6.24]]}}, "density": {"method": "The volume that VASP's r²SCAN gave after the learned potential's quench.", "known_error": "Against 31 measured amorphous metals it was 3% high on average, and its root-mean-square error in a change was 9%.", "g_per_cm3": 7.9}}